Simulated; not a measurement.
{"formula": "Ba2CuTeS5", "space_group": "Cmc2_1", "property": "spontaneous polarisation and its reversal", "method": {"name": "r²SCAN+rVV10, with a search for a non-polar structure from which the Berry phase could be followed, at 0 K", "program": "The DFT code, with our own scripts for that search", "known_error": "The error of these figures isn't known, since our tests against measurement counted no such run."}, "notes": ["The search went on to far references, which take a large shear, or a shift of over 1.2 Å for some atom or 0.56 Å as a root mean square.", "Of six far references that were found, DFT was given only the two that a learned potential, PET-OMat, chose after relaxing each itself. No value here is the potential's.", "References were sought only in the cell of the crystal's magnetic order. An antipolar order that needs a larger cell wasn't tried, and could lie far lower, even below the crystal.", "The values leave out spin–orbit coupling.", "The remaining notes are on the crystal's structure and ground state.", "A non-collinear magnetic order, of which none was calculated, may be lower.", "r²SCAN+rVV10 can choose the wrong magnetic order, or give one to a crystal that really has none."], "caution": "Some of these results are doubtful; see the notes after them.", "values": {"spontaneous_polarisation_μC_per_cm2": null, "switching_barrier_upper_bound_meV_per_atom": null, "polar_well_depth_upper_bound_meV_per_atom": null, "ideal_switching_field_upper_bound_MV_per_cm": null}, "structure": {"cell": {"a": 4.102, "b": 18.281, "c": 12.091}, "sites": [["Ba", "4a", 0, 0.1149, 0], ["Ba", "4a", 0, 0.1191, 0.3944], ["Cu", "4a", 0, 0.4713, 0.2337], ["Te", "4a", 0, 0.2114, 0.6941], ["S", "4a", 0, 0.0347, 0.6704], ["S", "4a", 0, 0.2886, 0.0476], ["S", "4a", 0, 0.2918, 0.3413], ["S", "4a", 0, 0.3441, 0.6967], ["S", "4a", 0, 0.4966, 0.4132]], "relaxed_in": "r²SCAN+rVV10", "starting_structure": "a calculated one from the Alexandria database"}, "ground_state": {"method": "r²SCAN+rVV10", "program": "dft", "energy_above_hull_meV_per_atom": 75, "magnetic_order": "antiferromagnetic"}, "notes_on_the_results": {"notes": ["No polarisation or barrier is given. The reference is a non-polar structure halfway to the reversed crystal, but it came out with no gap, or one under 0.15 eV, which in a magnet may be a failing of the calculation. Each atom is taken straight to a nearby place of its kind in the reversed copy, so routes on which a group turns far, and most on which layers slide, aren't tried.", "Relaxed with its symmetry held, the reference has space group P2_1/m, and came out 23.4 meV per atom above the crystal.", "With its own axes and origin, it has a = 4.497 Å, b = 10.66 Å, c = 9.557 Å and beta = 102.63°, with Ba at 4f (0.3974, 0.037, 0.7781), Cu at 2e (0.0164, 0.25, 0.0154), Te at 2e (0.8837, 0.25, 0.4456), S at 2a (0, 0, 0), S at 2e (0.5369, 0.25, 0.0565), S at 2e (0.8877, 0.25, 0.7009) and S at 4f (0.2328, 0.0879, 0.4292).", "This reference did relax, but we give no depth for the polar well where a calculation on its route failed or is in doubt.", "A far one, in space group P-1, lies 62.6 meV per atom above the crystal. It gives no polarisation, since it came out with no gap, or one under 0.15 eV, which in a magnet may be a failing of the calculation.", "A far one, in space group Pmma, lies 121 meV per atom above the crystal. It gives no polarisation, since it came out with no gap, or one under 0.15 eV, which in a magnet may be a failing of the calculation.", "The remaining notes are on the crystal's structure and ground state.", "The ground state's band edges weren't searched for again with spin–orbit coupling, so its gap with that may be too wide.", "In r²SCAN+rVV10, a gap as narrow as this crystal's is often half the real one, or less."]}, "run_times": {"this_property": ["r²SCAN+rVV10 relaxation, 9 runs (36 atoms): from 25 s (24 k-points, 2 steps) to 3.1 min (24 k-points, spin-polarised, 16 steps) on 16 vCPUs, summing to 16 min.", "r²SCAN+rVV10 single point, 4 runs: from 23 s (18 atoms, 96 k-points) to 1.7 min (18 atoms, 216 k-points) on 16 vCPUs, summing to 3.4 min.", "The learned potential PET-OMat, screening of polarisation-switching paths (36 atoms, 6 paths): 68 s on 4 vCPUs (AMD EPYC).", "r²SCAN+rVV10 single point with band energies, 3 runs (18 atoms, 56 k-points): from 22 s (bands at 45 k-points) to 40 s (bands at 203 k-points) on 16 vCPUs (Intel Xeon), summing to 96 s.", "Together these used 5.6 vCPU-hours."]}}